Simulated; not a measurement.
{"material": "amorphous SiO₂/largely crystalline HfO₂ with an oxide layer of 75% Ca and 25% Sr", "family": "dipole layers between amorphous silica and largely crystalline hafnia", "design": {"dopant": "Sr", "codopant": "Ca", "share": 75}, "added_cations_1e14_per_cm2": {"Ca": 5.44, "Sr": 1.81}, "method": "Learned potentials made this structure. NEP89 quenched the two films, and PET-MAD relaxed them, and then, with every mass set to 25 u, melted the middle of the stack at 5000 K, held it at 3200 K for 4.5 ps, cooled it to 1400 K in 9 ps and then to 100 K, and relaxed it. r²SCAN at 500 eV (PAW, Γ point, dipole correction) then relaxed it for up to 12 steps, towards 0.12 eV/Å. Atoms tagged 0 stayed where the potentials put them, and those tagged 2 moved as one body. The undoped stacks' and crystalline oxides' values were calculated beforehand in the DFT code, with the same PAW files. A threshold shift is the vacuum step of a blank, which is the same stack with a layer of HfO₂, less this stack's.", "check_against_measurements": "This method missed its check: for six elements, differences between mean shifts were 0.32 V off, where 0.25 was allowed and predicting no change gives 0.44. That supports a large change's direction, and not its size. The other quantities are unchecked. No measured shift was compared for Ca. Measured with Sr alone, in other stacks: the most negative of five caps of unknown dose (Kirsch et al., Applied Physics Letters, 2008), whose shifts were 0.25 to 0.6 V in size (Sivasubramani et al., VLSI Symposium 2007).", "limits": "There is no silicon channel, gate metal or fixed charge, and the layer was put at the interface by hand. The potentials have no explicit long-range electrostatics. PET-MAD's energies favour large dipoles more than r²SCAN's do, so it probably exaggerates differences between layers. The slab's free faces can set its gap. The melt's height is fixed by an assumed volume for each oxide, which the added thickness mostly repeats.", "note": "This is one small glass. Its step scatters from glass to glass by 0.6 to 1.2 V, depending on the layer, so only the mean of many is a prediction. A state's shares are as the DFT code divides it among the atoms, and another division would give other shares.", "zero_of_the_shifts": "The blank only adds HfO₂ to HfO₂, which should shift nothing, yet its vacuum step lies 0.26 ± 0.05 V from that of the stack with no layer, for an unknown cause. So the zero of these shifts is unsure by about that much, and those from the blank were mostly more negative than the measured ones.", "threshold_shift_of_all_cells_V": {"mean": -0.994, "standard_error": 0.088, "cells": 128, "mean_from_the_stack_with_no_layer": -0.729}, "r2SCAN": {"vacuum_step_hafnia_less_silica_eV": -0.99, "slab_gap_eV": 4.351, "highest_filled_state_shares": {"Si": 0.0, "O": 0.94, "Hf": 0.04, "Ca": 0.02, "Sr": 0.0}, "lowest_empty_state_shares": {"Si": 0.11, "O": 0.61, "Hf": 0.04, "Ca": 0.16, "Sr": 0.07}, "threshold_shift_V": -0.429, "largest_force_left_eV_per_angstrom": 0.079, "dopants": {"Ca": {"effective_coordination_number": 4.46, "oxygen_bond_angstrom": 2.312, "share_of_its_oxygens_on_Si": 0.55, "share_of_its_oxygens_on_Hf": 0.55}, "Sr": {"effective_coordination_number": 4.65, "oxygen_bond_angstrom": 2.468, "share_of_its_oxygens_on_Si": 0.8, "share_of_its_oxygens_on_Hf": 0.4}}, "Si_O_Si_bridges": 42, "oxygens_on_one_Si": 12, "O_O_bonds": 0}, "structure_from_the_learned_potentials": {"cell_angstrom": [10.5, 10.5, 29.0], "elements": "Si O O Si Si Si Si O O Si Si O Si O O O O O O Si O O Si O O O O Si O Si O Si O O O O O O Si O O O Si O Si O Si Si O Si O Si Si O O Si O O O O O O O Si O Si O O O O O O O O O Hf Hf Hf O O O Hf O Hf O Hf O Hf Hf Hf O O O Hf O O Hf Hf O O Hf Hf O O O Hf O O Hf O O Hf O O O O O Hf Hf O O Hf O O Hf O O Hf Hf O O O O O O O O O O O Hf O O O Ca Ca Ca O Sr Ca O O O Ca Sr O O Ca O O", "tags": "0001100000110101011101100110010111110111010011111000110111100100101010101212122222122221221121121121212111221112112121221122122221112112112111221111111111111111", "positions_angstrom": [[0.76, 0.581, 6.113], [4.452, 4.374, 8.279], [8.65, 3.185, 7.002], [3.906, 4.376, 12.386], [8.423, 5.235, 10.22], [4.683, 7.5, 6.812], [5.706, 1.906, 6.205], [0.191, 9.733, 6.82], [2.17, 0.05, 5.46], [8.631, 1.666, 6.413], [4.609, 7.023, 11.353], [4.039, 10.096, 12.238], [9.533, 9.768, 7.962], [2.055, 4.963, 15.93], [4.379, 6.017, 6.2], [3.351, 4.108, 10.886], [1.183, 1.844, 7.038], [1.4, 10.34, 11.479], [7.117, 4.463, 10.902], [8.016, 0.85, 12.56], [5.341, 3.475, 5.941], [5.406, 10.197, 9.891], [6.829, 3.636, 12.272], [3.704, 10.429, 7.715], [3.813, 7.754, 8.168], [2.314, 0.773, 13.808], [9.251, 5.711, 11.483], [9.352, 4.511, 7.606], [2.787, 3.875, 6.302], [6.709, 5.276, 14.859], [4.206, 8.718, 5.822], [1.431, 4.747, 14.449], [10.234, 10.033, 9.399], [9.876, 8.206, 14.221], [8.283, 0.978, 14.132], [6.693, 10.338, 12.347], [7.197, 1.58, 5.663], [3.208, 7.736, 10.84], [3.545, 3.45, 9.382], [5.725, 8.156, 11.69], [8.646, 0.603, 7.655], [4.823, 6.243, 9.962], [1.56, 3.396, 7.25], [2.054, 3.38, 8.795], [3.355, 6.836, 9.372], [4.334, 5.97, 12.55], [0.935, 7.904, 14.376], [2.445, 10.123, 12.734], [1.2, 6.293, 13.874], [7.62, 7.162, 7.961], [9.89, 1.242, 5.42], [4.726, 0.668, 8.746], [5.412, 9.771, 11.468], [2.735, 4.143, 13.508], [8.622, 8.436, 7.958], [10.417, 9.824, 10.995], [7.633, 6.553, 9.513], [4.026, 1.895, 9.631], [7.338, 4.205, 13.711], [9.582, 4.357, 9.202], [0.354, 4.46, 6.97], [10.119, 8.322, 11.368], [4.675, 0.869, 5.486], [4.265, 4.461, 6.654], [9.348, 0.319, 11.813], [3.661, 10.243, 6.09], [2.035, 6.056, 9.171], [8.454, 5.859, 7.377], [2.039, 8.644, 13.378], [5.608, 1.663, 7.822], [7.534, 2.234, 11.921], [6.298, 7.531, 7.074], [1.833, 10.343, 17.956], [6.71, 1.544, 23.578], [7.766, 8.506, 19.775], [5.272, 1.543, 22.052], [5.974, 1.564, 18.008], [0.028, 5.038, 22.048], [6.384, 10.292, 21.765], [9.155, 5.037, 23.516], [3.858, 6.798, 21.573], [0.022, 1.543, 22.049], [9.698, 9.33, 17.635], [5.27, 8.544, 22.058], [3.856, 10.296, 21.57], [7.857, 10.292, 23.15], [9.116, 3.283, 21.565], [3.68, 6.804, 19.463], [7.86, 6.791, 23.15], [7.861, 3.288, 23.148], [2.302, 3.155, 17.731], [10.321, 5.078, 19.911], [3.899, 8.548, 23.53], [1.221, 5.07, 17.984], [7.779, 5.078, 19.632], [9.11, 6.793, 21.566], [3.408, 10.306, 19.466], [9.009, 10.036, 19.364], [1.458, 8.543, 23.577], [7.52, 6.907, 17.951], [2.607, 6.793, 23.155], [9.03, 3.465, 19.454], [6.393, 3.291, 21.757], [1.456, 8.17, 15.877], [0.204, 3.739, 14.378], [3.607, 3.284, 19.463], [1.144, 3.291, 21.757], [6.716, 5.039, 23.578], [0.938, 1.67, 17.989], [7.316, 0.12, 18.458], [2.462, 8.51, 19.571], [2.609, 3.291, 23.151], [4.938, 3.518, 17.892], [2.387, 6.782, 17.83], [1.136, 6.793, 21.764], [4.753, 10.267, 17.992], [1.134, 10.294, 21.764], [8.968, 6.808, 19.421], [2.605, 10.294, 23.154], [9.151, 8.543, 23.52], [4.975, 8.502, 19.934], [6.275, 8.674, 18.275], [3.9, 1.543, 23.526], [3.866, 3.289, 21.569], [6.373, 5.117, 18.181], [6.385, 6.794, 21.767], [1.464, 5.04, 23.577], [0.021, 8.544, 22.05], [5.276, 5.04, 22.053], [10.204, 3.612, 17.823], [7.533, 2.91, 18.234], [10.357, 8.452, 19.905], [9.107, 10.294, 21.563], [5.05, 5.082, 19.92], [5.015, 1.65, 19.87], [6.711, 8.542, 23.58], [6.545, 8.891, 16.307], [10.288, 6.633, 17.801], [1.458, 1.546, 23.579], [9.992, 1.5, 19.6], [1.044, 8.434, 17.964], [2.489, 5.008, 19.575], [3.904, 5.042, 23.522], [9.15, 1.538, 23.523], [0.267, 1.401, 14.161], [8.841, 3.051, 15.952], [8.403, 7.474, 12.579], [2.428, 1.598, 19.711], [3.76, 6.986, 15.798], [8.544, 7.753, 16.074], [5.118, 5.096, 15.106], [7.235, 6.724, 14.401], [7.376, 4.806, 16.289], [3.984, 3.265, 15.804], [0.99, 6.347, 11.241], [0.009, 1.473, 16.313], [5.683, 1.719, 16.058], [6.283, 0.011, 14.909], [5.038, 6.781, 17.907], [5.213, 3.436, 12.538]]}, "structure_after_r2SCAN": {"cell_angstrom": [10.5, 10.5, 29.0], "elements": "Si O O Si Si Si Si O O Si Si O Si O O O O O O Si O O Si O O O O Si O Si O Si O O O O O O Si O O O Si O Si O Si Si O Si O Si Si O O Si O O O O O O O Si O Si O O O O O O O O O Hf Hf Hf O O O Hf O Hf O Hf O Hf Hf Hf O O O Hf O O Hf Hf O O Hf Hf O O O Hf O O Hf O O Hf O O O O O Hf Hf O O Hf O O Hf O O Hf Hf O O O O O O O O O O O Hf O O O Ca Ca Ca O Sr Ca O O O Ca Sr O O Ca O O", "tags": "0001100000110101011101100110010111110111010011111000110111100100101010101212122222122221221121121121212111221112112121221122122221112112112111221111111111111111", "positions_angstrom": [[0.76, 0.581, 6.113], [4.452, 4.374, 8.279], [8.65, 3.185, 7.002], [4.098, 4.278, 12.31], [8.427, 5.225, 10.187], [4.683, 7.5, 6.812], [5.706, 1.906, 6.205], [0.191, 9.733, 6.82], [2.17, 0.05, 5.46], [8.631, 1.666, 6.413], [4.738, 6.928, 11.274], [4.269, 10.032, 12.173], [9.533, 9.768, 7.962], [2.283, 4.841, 15.79], [4.379, 6.017, 6.2], [3.419, 4.107, 10.848], [1.183, 1.844, 7.038], [1.635, 10.235, 11.336], [7.154, 4.354, 10.756], [8.224, 0.764, 12.427], [5.341, 3.475, 5.941], [5.506, 10.186, 9.811], [6.963, 3.48, 12.108], [3.704, 10.429, 7.715], [3.813, 7.754, 8.168], [2.518, 0.719, 13.658], [9.232, 5.683, 11.465], [9.352, 4.511, 7.606], [2.787, 3.875, 6.302], [6.973, 5.117, 14.673], [4.206, 8.718, 5.822], [1.658, 4.641, 14.321], [10.296, 10.041, 9.355], [10.157, 8.079, 14.072], [8.461, 0.924, 13.997], [6.956, 10.18, 12.189], [7.197, 1.58, 5.663], [3.284, 7.592, 10.853], [3.558, 3.433, 9.358], [5.859, 8.07, 11.556], [8.646, 0.603, 7.655], [4.906, 6.203, 9.851], [1.56, 3.396, 7.25], [2.054, 3.38, 8.795], [3.401, 6.784, 9.349], [4.596, 5.851, 12.471], [1.218, 7.789, 14.225], [2.665, 10.046, 12.617], [1.473, 6.181, 13.71], [7.62, 7.162, 7.961], [9.89, 1.242, 5.42], [4.726, 0.668, 8.746], [5.604, 9.689, 11.363], [2.964, 4.007, 13.438], [8.622, 8.436, 7.958], [10.633, 9.736, 10.906], [7.652, 6.566, 9.512], [4.018, 1.873, 9.629], [7.525, 4.03, 13.519], [9.582, 4.357, 9.202], [0.354, 4.46, 6.97], [10.339, 8.222, 11.229], [4.675, 0.869, 5.486], [4.265, 4.461, 6.654], [9.61, 0.235, 11.784], [3.661, 10.243, 6.09], [2.092, 6.004, 9.089], [8.454, 5.859, 7.377], [2.303, 8.572, 13.259], [5.608, 1.663, 7.822], [7.693, 2.096, 11.715], [6.298, 7.531, 7.074], [2.219, 10.179, 17.742], [7.123, 1.37, 23.362], [8.147, 8.353, 19.575], [5.684, 1.369, 21.837], [6.331, 1.4, 17.805], [0.44, 4.864, 21.832], [6.797, 10.118, 21.55], [9.567, 4.863, 23.301], [4.271, 6.624, 21.357], [0.435, 1.368, 21.834], [10.064, 9.175, 17.433], [5.682, 8.37, 21.842], [4.269, 10.122, 21.354], [8.27, 10.117, 22.935], [9.529, 3.108, 21.349], [4.056, 6.638, 19.259], [8.273, 6.616, 22.935], [8.273, 3.113, 22.933], [2.658, 2.989, 17.53], [10.717, 4.9, 19.694], [4.311, 8.374, 23.314], [1.559, 4.91, 17.836], [8.172, 4.898, 19.416], [9.523, 6.618, 21.35], [3.787, 10.141, 19.263], [9.38, 9.882, 19.152], [1.871, 8.369, 23.362], [7.867, 6.74, 17.785], [3.02, 6.618, 22.939], [9.405, 3.287, 19.245], [6.806, 3.117, 21.541], [1.774, 8.001, 15.716], [0.407, 3.667, 14.208], [3.971, 3.107, 19.264], [1.556, 3.116, 21.542], [7.128, 4.865, 23.362], [1.296, 1.494, 17.759], [7.694, -0.038, 18.235], [2.846, 8.352, 19.381], [3.022, 3.116, 22.936], [5.297, 3.345, 17.695], [2.732, 6.617, 17.66], [1.549, 6.618, 21.549], [5.122, 10.091, 17.779], [1.547, 10.119, 21.548], [9.333, 6.643, 19.227], [3.018, 10.12, 22.938], [9.563, 8.368, 23.305], [5.363, 8.328, 19.72], [6.654, 8.517, 18.086], [4.313, 1.369, 23.311], [4.278, 3.115, 21.353], [6.727, 4.951, 17.996], [6.798, 6.619, 21.551], [1.876, 4.866, 23.362], [0.434, 8.369, 21.834], [5.689, 4.866, 21.838], [10.555, 3.444, 17.617], [7.903, 2.734, 18.021], [10.74, 8.288, 19.688], [9.519, 10.119, 21.348], [5.45, 4.918, 19.71], [5.397, 1.47, 19.658], [7.123, 8.368, 23.365], [6.901, 8.696, 16.111], [10.626, 6.47, 17.606], [1.87, 1.372, 23.363], [10.372, 1.325, 19.38], [1.408, 8.278, 17.791], [2.883, 4.834, 19.392], [4.316, 4.867, 23.307], [9.563, 1.363, 23.308], [0.472, 1.326, 13.931], [9.133, 2.885, 15.812], [8.562, 7.526, 12.474], [2.798, 1.429, 19.511], [4.087, 6.842, 15.61], [8.885, 7.525, 15.909], [5.389, 4.921, 14.945], [7.48, 6.57, 14.213], [7.693, 4.664, 16.078], [4.261, 3.081, 15.641], [1.017, 6.096, 11.141], [0.348, 1.32, 16.095], [5.969, 1.549, 15.873], [6.534, -0.175, 14.77], [5.388, 6.603, 17.687], [5.354, 3.263, 12.379]]}, "run_times": ["melt and quench of 2 cells with the learned potential PET-MAD, 64 runs (160 atoms): 1,913 to 5,039 s each on 4 vCPUs (AMD EPYC, Intel Xeon).", "r²SCAN relaxation, 128 runs (160 atoms): 140 to 830 s each on 16 vCPUs (AMD EPYC, Intel Xeon).", "HSE06 single point, 4 runs (160 atoms): 437 to 638 s each on 16 vCPUs (AMD EPYC)."]}